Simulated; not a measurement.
{"formula": "RuAs2", "space_group": "Pnnm", "property": "relaxed structure and ground state", "method": {"name": "SCAN", "program": "VASP 6.6.1", "in_general": "The crystal is relaxed with density functional theory in VASP, a plane-wave PAW code, using SCAN, a meta-GGA functional, with spin. DFT starts from a learned potential's guess (PET-MAD or PET-OMat) where that lies near the starting structure, and from the starting structure too where the guess goes far. A few collinear magnetic orders are tried wherever a moment survives, and the relaxation keeps the starting symmetry unless such an order lowers it. All this is at 0 K, for perfectly ordered crystals, without zero-point energy, spin–orbit coupling, a Hubbard U or long-range dispersion forces. VASP gives the energies, forces and stresses, and our own optimiser moves the atoms and the cell, with the stress corrected for the finite cutoff."}, "values": {"volume_Å3_per_atom": 16.61, "density_g_per_cm3": 8.36, "formation_energy_eV_per_atom": -0.485, "band_gap_eV": 0.55, "least_direct_gap_eV": 1.01, "magnetic_order": "none"}, "structure": {"cell": {"a": 5.413, "b": 6.177, "c": 2.98}, "sites": [["Ru", "2a", 0, 0, 0], ["As", "4g", 0.1711, 0.3661, 0]], "relaxed_in": "SCAN", "starting_structure": "a measured one from the Crystallography Open Database", "before_relaxation": {"space_group": "Pnnm", "cell": {"a": 5.428, "b": 6.183, "c": 2.968}, "sites": [["Ru", "2a", 0, 0, 0], ["As", "4g", 0.17, 0.3666, 0]]}}, "measured": ["Measured at an unlisted temperature: a = 5.428 Å, b = 6.183 Å and c = 2.968 Å (Acta Chemica Scandinavica A 31, 253, 1977; COD 9009914). The relaxed volume is the same. In the measured cell, the relaxed fractional coordinates put every atom within 0.01 Å of its measured place."], "notes_on_the_results": {"notes": ["Relaxed RuAs₂: space group Pnnm, 6 atoms in the primitive cell, 16.61 Å³ per atom, 8.36 g/cm³", "Neighbours: Ru has 6 As (2 at 2.44 and 4 at 2.46 Å) and 2 Ru at 2.98 Å [RuAs₆ octahedron, angles 74 to 106°]. As has 3 Ru (1 at 2.44 and 2 at 2.46 Å) and 1 As at 2.48 Å.", "Formation energy: −0.485 eV per atom, from hcp Ru (space group P6_3/mmc) and grey As (space group R-3m).", "Magnetism: no moments survive from a start with parallel spins.", "Band gap (SCAN): 0.55 eV, indirect, from a point near k = (0.5, 0.5, 0.15) to a point near k = (0, 0, 0.25). The least direct gap is 1.01 eV, at a point near k = (0, 0.24, 0.25). Here k is in the reciprocal axes of the conventional cell."]}, "run_times": {"this_calculation": ["VASP, SCAN single point, 3 runs (6 atoms): from 80 s (54 k-points, spin-polarised, light settings) to 2.7 min (256 k-points) on 4 vCPUs (AMD EPYC), summing to 6.1 min.", "The learned potential PET-OMat, finite-difference Hessian to precondition DFT's relaxation (6 atoms): 8 s on 4 vCPUs (Intel Xeon).", "VASP, SCAN relaxation (6 atoms, 108 k-points, 4 steps): 5.0 min on 4 vCPUs (AMD EPYC).", "VASP, SCAN single point with band energies (6 atoms, 200 k-points, bands at 313 k-points): 3.9 min on 16 vCPUs (AMD EPYC).", "Together these used 1.8 vCPU-hours."]}}